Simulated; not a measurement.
{"formula": "ZnCoFe4O8", "space_group": "R3m", "property": "magnetic ordering temperature, exchange couplings and magnons", "method": {"name": "r²SCAN linear response, with a classical Monte Carlo", "program": "The DFT code and UppASD 6.0.2"}, "notes": ["The spins are turned slightly, with all the electrons free to relax, and the energy is mapped on E = −Σ J e·e over pairs of unit vectors, so a positive J favours parallel spins.", "In a ferrimagnet the Curie–Weiss temperature describes only the susceptibility far above the transition, and says little about the transition itself.", "The response leaves out the U with which the crystal was relaxed.", "The Curie–Weiss temperature is much rougher than an ordering temperature, and can have the wrong sign where couplings compete.", "A coupling's neighbours are the number of such pairs that an atom of its first site has, on average.", "An element's sites are numbered as they come in the structure.", "The remaining notes are on the crystal's structure and ground state.", "In our tests on oxides, the gap in r²SCAN with a U missed measured ones by 0.5 eV on average, and was about as often too wide as too narrow.", "r²SCAN+U can choose the wrong magnetic order, or give one to a crystal that really has none."], "caution": "The crystal's structure or ground state is in some doubt; see the notes after the results.", "values": {"curie_temperature_K": 423, "mean_field_temperature_K": 661, "curie_weiss_temperature_K": -862, "model_keeps_the_order": true, "magnon_bandwidth_meV": 124, "spin_wave_stiffness_meV_Å2": 345, "exchange_stiffness_pJ_per_m": 6.5, "mean_spins_with_what_they_induce_μB": {"Co": 2.74, "Fe1": 4.64, "Fe2": 4.8}, "chief_couplings": [{"pair": "Fe2–Fe2", "distance_Å": 2.94, "neighbours": 2, "spins": "parallel", "J_meV": -15.0}, {"pair": "Fe2–Fe2", "distance_Å": 3.02, "neighbours": 2, "spins": "parallel", "J_meV": -1.6}, {"pair": "Co–Fe2", "distance_Å": 3.47, "neighbours": 6, "spins": "opposed", "J_meV": -17.1}, {"pair": "Co–Fe2", "distance_Å": 3.52, "neighbours": 3, "spins": "opposed", "J_meV": -12.7}, {"pair": "Fe1–Fe2", "distance_Å": 3.48, "neighbours": 6, "spins": "opposed", "J_meV": -38.2}, {"pair": "Fe1–Fe2", "distance_Å": 3.53, "neighbours": 3, "spins": "opposed", "J_meV": -32.5}, {"pair": "Co–Fe1", "distance_Å": 3.58, "neighbours": 1, "spins": "parallel", "J_meV": -3.2}, {"pair": "Co–Fe1", "distance_Å": 3.67, "neighbours": 3, "spins": "parallel", "J_meV": -2.8}]}, "measured": ["Measured on Co0.5Zn0.5Fe2O4 (alloy, spinel, Fd-3m): Curie temperature 448 K (ferrimagnetic Néel temperature, affected by spin relaxation, Mössbauer spectroscopy).", "Measured on Co0.5Zn0.5Fe2O4 (alloy, Fd-3m): Curie temperature 543 K (ceramic)."], "structure": {"cell": {"a": 5.962, "c": 14.606}, "sites": [["Zn", "3a", 0, 0, 0], ["Co", "3a", 0, 0, 0.3766], ["Fe", "3a", 0, 0, 0.6218], ["Fe", "9b", 0.169, 0.831, 0.8318], ["O", "3a", 0, 0, 0.2413], ["O", "3a", 0, 0, 0.754], ["O", "9b", 0.1558, 0.8442, 0.0896], ["O", "9b", 0.1733, 0.8267, 0.5772]], "relaxed_in": "r²SCAN+U (U = 2.3 eV on Co and 2.5 eV on Fe)", "starting_structure": "a calculated one from the Materials Project"}, "ground_state": {"method": "r²SCAN+U", "program": "dft", "energy_above_hull_meV_per_atom": 24, "magnetic_order": "ferrimagnetic"}, "notes_on_the_results": {"notes": ["In this calculation it is an insulator, with a gap of 0.16 eV. That is judged on a k-mesh, between whose points so narrow a gap may close. The moments on O1 (0.33 μB), O2 (0.14 μB) and O3 (0.22 μB) count as induced, and not as spins. Induced moments are by Hirshfeld's partitioning.", "All of one atom's couplings add up to: Co +123, Fe1 +295, Fe2 +114 meV. In such a sum each counts as positive where it favours this order. The model fades them out between 7 and 14 Å, and each sum is of the faded ones, though the chief couplings are given whole. In the model, parallel spins lie 187 meV per spin above this order, with the structure held.", "In the model this order is stable against every small turn, so no spiral, canting or other order lies lower.", "The magnons are from linear spin-wave theory without anisotropy. Their stiffness is the geometric mean of three principal values that run from 270 to 560 meV Å².", "The response is on a k-mesh of 216 points, with a smearing of 0.05 eV. The DFT code warned that this smearing is too wide for a gap on that mesh, so the couplings may be far from those at 0 K.", "With the same couplings, quantum spins that all had one S would have mean-field and Curie–Weiss temperatures (S + 1)/S times as large as these classical ones. But the model's moments differ in size, and if the real spins do too, no such factor holds.", "For Cr, Mn, Fe and Ni, r²SCAN's couplings are usually too strong (judging by Alaei et al., arXiv:2504.15764). Classical spins order too low, which partly hides that in the temperature.", "The remaining notes are on the crystal's structure and ground state.", "Another structure of this formula, one from the Materials Project in space group F-43m, lies 18 meV per atom below the crystal."]}, "run_times": {"this_property": ["r²SCAN single point (14 atoms, 5×5×5 k-mesh, spin-polarised, light settings): 36 s on 4 vCPUs (Intel Xeon).", "r²SCAN single point with exchange couplings (14 atoms, 6×6×6 k-mesh, spin-polarised): 4.8 min on 16 vCPUs (Intel Xeon).", "UppASD, classical Heisenberg Monte Carlo temperature scan with the model's ground state and spin waves (5 spins and 1,001 couplings per cell, supercells of some thousands of spins): 3.5 min on 2 vCPUs (AMD EPYC).", "Together these used 87 vCPU-minutes."]}}